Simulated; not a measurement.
{"formula": "Ba3SrMo2O9", "space_group": "P-3m1", "property": "orbital make-up of the electronic states", "method": {"name": "r²SCAN+U (U = 2.7 eV on Mo), with Löwdin's projections of the states", "program": "our DFT code", "known_error": "In our tests on eleven compounds of Cr to Ni, VASP's U, which acts on other orbitals than our DFT code's, gave the d states 1 to 9 points more of the valence edge, in one made the lowest empty state another band's, and moved the d states' centre up by up to 0.4 eV and the anion's p down by up to 0.6 in the five where those were compared, while another choice of orbitals often changes a share by 10 to 60% of itself."}, "notes": ["Our DFT code projects the states on free atoms' orbitals, made orthogonal by Löwdin's method, and our own script averages over energy, so counts and shares are approximate.", "A shell's centre is the mean energy of the middle 80% of its filled states, over all its element's atoms, and its marks are the means around their 10% and 90% points. Its count includes its share of the bonds, so a formally empty shell has one too.", "What a shell has below the lowest energy that is counted, as in the 2s bands of N, O and F, is left out, so its count can be short.", "Energies are from the valence-band top, and states are counted down to −12 eV, or −17 for Ba 5p. A shell may have gaps between its marks, so its centre is a mean and needn't be a level. Weight in a distant band can pull a mark far out, and the centre too.", "The U lowers the filled states of the shell that it acts on and raises the empty ones, so these figures depend on its size.", "The shares of the highest filled and the lowest empty state are means over any states that are degenerate with them. Those within 0.3 eV can differ, since a flatter band nearby can outweigh that state.", "The rest of the states lies in shells that aren't named, such as most elements' outer s, or in no orbital, as between the atoms. Most metals' empty p shells aren't projected on, so their neighbours' counts and shares take in part of that weight.", "The empty d shells of Ba and Sr are projected on for the shares, and not for the counts.", "The d shells of Ba and Sr are wide enough to take in part of the neighbours' states, so their weight in the filled states can be too high.", "These states are calculated without spin–orbit coupling, which would split Ba 5p.", "The remaining notes are on the crystal's structure and ground state.", "The gap in r²SCAN+U may be too narrow, but a U on Mo or W can also open a gap in a crystal that is really a metal.", "r²SCAN+U can choose the wrong magnetic order, or give one to a crystal that really has none.", "A U can give moments to a compound with one d electron that really has none, as it does the metal SrVO₃, and VO₂, whose ions really pair."], "caution": "The crystal's structure or ground state is in some doubt; see the notes after the results.", "structure": {"cell": {"a": 5.96, "c": 7.452}, "sites": [["Ba", "1a", 0, 0, 0], ["Ba", "2d", "1/3", "2/3", 0.3006], ["Sr", "1b", 0, 0, 0.5], ["Mo", "2d", "1/3", "2/3", 0.8373], ["O", "3e", 0.5, 0, 0], ["O", "6i", 0.1787, 0.8213, 0.7034]], "relaxed_in": "r²SCAN+U (U = 2.7 eV on Mo)", "starting_structure": "a calculated one from the Alexandria database"}, "values": {"filled_shells": {"Ba 5p": {"electrons_per_atom": 5.9, "centre_eV": -12.63, "lower_mark_eV": -13.0, "upper_mark_eV": -11.7}, "Mo 4d": {"electrons_per_atom": 3.5, "centre_eV": -4.97, "lower_mark_eV": -6.2, "upper_mark_eV": -0.9}, "O 2p": {"electrons_per_atom": 5.0, "centre_eV": -3.61, "lower_mark_eV": -5.7, "upper_mark_eV": -2.2}}, "shares_within_0.3_eV_of_the_valence_band_top_percent": {"Mo 4d": 49, "O 2p": 40, "Ba 5d": 5, "Sr 4d": 2, "the rest": 4}, "shares_within_0.3_eV_of_the_conduction_band_bottom_percent": {"Mo 4d": 65, "O 2p": 21, "Ba 5d": 6, "Sr 4d": 6, "the rest": 3}, "shares_of_the_highest_filled_state_percent": {"Mo 4d": 48, "O 2p": 42, "Ba 5d": 6, "Sr 4d": 1, "the rest": 3}, "shares_of_the_lowest_empty_state_percent": {"Mo 4d": 65, "O 2p": 17, "Sr 4d": 10, "Ba 5d": 7, "the rest": 2}}, "ground_state": {"method": "r²SCAN+U", "program": "our DFT code", "energy_above_hull_meV_per_atom": 35, "magnetic_order": "antiferromagnetic"}, "notes_on_the_results": {"notes": ["The highest energy at which Ba 5p holds most of the states is −12.06 eV, and the next band begins 5.70 eV above that.", "The remaining notes are on the crystal's structure and ground state.", "Started from a learned potential's guess instead, DFT relaxes the crystal into another form, with space group C2 and 15.29 Å³ per atom, which is 13 meV per atom lower, and which the energy above the hull doesn't count.", "The electrons with a U may settle in several states, and this is the lowest that a search found in this cell."]}, "run_times": {"this_property": ["Our DFT code, r²SCAN+U single point with density of states, 2 runs (30 atoms, 108 k-points, 484-point k-mesh for the density of states, spin-polarised): 53 to 69 s each on 16 vCPUs (AMD EPYC).", "Of these, the runs added for the analysis of the shells (methods run: r²SCAN+U) used 14 vCPU-minutes.", "Of these, the runs added for the analysis of the band edges (methods run: r²SCAN+U) used 18 vCPU-minutes.", "A calculation may also rest on runs that weren't added for it."]}}